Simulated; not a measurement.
{"formula": "K2Ru(SO4)2·6H2O", "space_group": "P2_1/c", "property": "refractive index and optical absorption", "method": {"name": "r²SCAN by independent particles, moved to HSE06's gap, without excitons, local fields, phonons or spin–orbit coupling", "program": "dft", "known_error": "In our tests on 54 crystals with direct gaps over 1.2 eV, it missed the refractive index measured below the gap by 3% on average, while Abbe numbers were about a quarter too high, and absorption near the edge was often only half the measured."}, "notes": ["If this gap lies between the filled and the empty d levels of Ru, excitations within that shell can absorb light far below it.", "The onsets share the error of HSE06's gap. In our tests on 13 compounds of Ru, Rh or Os without moments, to which it gave under 2.3 eV, HSE06's gap was always wider than the measured one, by 0.35 eV on average.", "The remaining notes are on the crystal's structure and ground state.", "The gap in r²SCAN is typically 20 to 30% too narrow, by our tests."], "caution": "Some of these results are doubtful; see the notes after them.", "values": {"refractive_index_at_long_wavelengths": 1.54, "electronic_permittivity": 2.38, "refractive_index_at_589_nm": 1.55, "refractive_index_at_589_nm_by_polarisation": {"nearly perpendicular to the bc plane": 1.54, "along b": 1.55, "at 7° from c": 1.56}, "birefringence_at_long_wavelengths": 0.013, "birefringence_at_589_nm": 0.013, "abbe_number": 78, "onset_of_direct_absorption_at_1_per_μm_eV": 7.27, "onset_above_band_gap_eV": 3.14, "onset_of_direct_absorption_at_10_per_μm_eV": 8.72, "direct_absorption_at_589_nm_per_μm": 0, "efficiency_of_an_ideal_solar_cell_0.5_μm_thick_by_direct_absorption_percent": 0.0}, "structure": {"cell": {"a": 6.142, "b": 12.257, "c": 8.863, "beta": 104.89}, "sites": [["K", "4e", 0.3531, 0.155, 0.6422], ["Ru", "2a", 0, 0, 0], ["H", "4e", 0.0026, 0.1918, 0.8623], ["H", "4e", 0.0683, 0.6028, 0.7692], ["H", "4e", 0.0951, 0.1222, 0.2569], ["H", "4e", 0.3237, 0.0871, 0.2209], ["H", "4e", 0.3314, 0.6478, 0.5283], ["H", "4e", 0.3514, 0.559, 0.4067], ["S", "4e", 0.2714, 0.6318, 0.0843], ["O", "4e", 0.041, 0.1186, 0.832], ["O", "4e", 0.0486, 0.6705, 0.1004], ["O", "4e", 0.1706, 0.1136, 0.1728], ["O", "4e", 0.2441, 0.57, 0.9375], ["O", "4e", 0.3173, 0.5688, 0.508], ["O", "4e", 0.379, 0.5599, 0.2173], ["O", "4e", 0.4217, 0.727, 0.085]], "relaxed_in": "r²SCAN", "starting_structure": "a calculated one from the Materials Project"}, "ground_state": {"method": "r²SCAN", "program": "dft", "energy_above_hull_meV_per_atom": 27, "magnetic_order": "none"}, "notes_on_the_results": {"notes": ["Every transition is moved up by 1.44 eV, which makes the least direct gap 4.15 eV, as in HSE06. That is also its band gap, to within 0.02 eV.", "The transition across r²SCAN's least direct gap, at Γ, is forbidden or nearly so: its Kane energy 2|p|²/m is under 0.01 eV. No transition at that point up to 3.0 eV higher has a mean Kane energy of 1 eV.", "Direct absorption that is under 1 per μm, but can still matter in a thick piece, begins at the least direct gap of 4.15 eV.", "Some polarisation reaches 1 per μm at 7.23 eV, and at 7.33 eV all of them do, a spread of 0.10 eV. The first polarisation lies at 9° from a and the last at 28° from c, 86° apart. In between, the strongest absorption falls back to 1.2 per μm, at 7.32 eV.", "Up to 11 eV, the mean ε₂, smoothed by 0.1 eV, has a peak of 1.6 at 9.2 eV.", "Spin–orbit coupling, which is left out, narrows the band gap by 0.06 eV, and may move the onsets by as much."]}, "run_times": {"this_property": ["HSE06 single point with band energies (62 atoms, 20 k-points, bands at 7 k-points): 44 s on 32 vCPUs (AMD EPYC).", "r²SCAN single point with independent-particle optics (62 atoms, 36 k-points, 18-point k-mesh for the optics, 306 bands, k·p interpolation between the k-points): 55 s on 16 vCPUs (AMD EPYC).", "r²SCAN single point with independent-particle optics (62 atoms, 36 k-points, 1 k-point for the optics, 98 empty bands): 27 s on 16 vCPUs (AMD EPYC).", "Together these used 45 vCPU-minutes."]}}